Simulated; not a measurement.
{"formula": "Sn2S3", "space_group": "Pnma", "property": "point defect", "of": {"defect": "P on S's site", "site": ["S", "4c", 0.0199, 0.25, 0.3935]}, "method": {"name": "HSE06 supercell at one k-point, with the atoms relaxed from where r²SCAN+rVV10 left them after a search in PBEsol, and corrected for its size, with r²SCAN+rVV10's changes of energy in a larger supercell of 120 atoms", "program": "VASP 6.6.1, with our DFT code for the band gap and the permittivities, and pydefect 0.10.1 for the correction", "known_error": "Only two deep acceptors' levels were checked, which were 0.06 and 0.13 eV deeper than measured; those tests had no larger supercell and no relaxation in the hybrid."}, "notes": ["Only the nearest neighbours are listed, so longer bonds may be left out. An element's sites are numbered in the order in which the structure lists them."], "caution": "Some of these results are doubtful; see the notes after them.", "values": {"host_band_gap_eV": 1.33, "stable_charges": [0, -1], "transition_levels": [{"charges": "0/-1", "above_valence_band_eV": null, "below_conduction_band_eV": null}]}, "structure": {"cell": {"a": 8.974, "b": 3.758, "c": 14.084}, "sites": [["Sn", "4c", 0.0213, 0.25, 0.1682], ["Sn", "4c", 0.163, 0.25, 0.5517], ["S", "4c", 0.0199, 0.25, 0.3935], ["S", "4c", 0.1633, 0.25, 0.996], ["S", "4c", 0.2844, 0.25, 0.7122]], "relaxed_in": "r²SCAN+rVV10", "starting_structure": "a measured one from the Crystallography Open Database"}, "ground_state": {"method": "r²SCAN+rVV10", "program": "our DFT code", "energy_above_hull_meV_per_atom": 0, "magnetic_order": "none"}, "notes_on_the_results": {"notes": ["Charges from +3 to −1 were calculated, in a supercell of 60 atoms whose images lie 9.7 Å apart. There, at one mean-value k-point, away from Γ, VASP relaxed 61 defect structures with PBEsol, and then, with r²SCAN+rVV10, the best at each charge that the defect held. A relaxation stops, often at its first step in the second functional, once it is predicted to gain under 4 meV more in the first or 8 meV in the second, and that gain is counted. One that runs out of steps may have up to 50 meV left. The size correction (after Kumagai and Oba) uses a static permittivity of 16 to 21 by axis. Each of three sites of S had its own search through the charges. The numbers here are for the site S1, on which the defect costs least in PBEsol at a charge of −1.", "VASP then relaxed the perfect cell and five of the defect's structures in HSE06, on the same lattice but without dispersion forces. The perfect cell's atoms moved by up to 0.04 Å, which gained 0.09 eV, and the defect's structures were given the same moves beforehand. The valence-band top is the perfect cell's highest level, moved by r²SCAN's step from its k-point to the true top. The gap of 1.33 eV is HSE06's by our DFT code on r²SCAN's structure, plus the 0.09 eV by which relaxing widened it at the cell's k-point. These values leave out spin–orbit coupling, which hardly changes the ground state's gap.", "A carrier is widely spread in the hybrid. In so small a cell its exchange with itself and the size correction then make its level too deep, so that isn't settled. In our tests such acceptors came out 0.15 to 0.35 eV deeper than measured.", "With r²SCAN+rVV10, VASP also relaxed the states that are stable or nearly so in a larger supercell, of 120 atoms whose images lie 14.4 Å apart, and corrected them likewise. That changed their energies by +0.04 eV at +1 and −0.01 eV at −1. HSE06 wasn't run in that cell, and its energies at those charges are given the same changes.", "As the Fermi level rises through the gap, the defect's charge goes from 0 to −1. (0/−1) isn't settled, and came out 0.10 eV above the valence-band top and 1.23 eV below the conduction-band bottom. No positive state was found to be stable in the gap (though the crossing (+1/0) lies only 0.05 eV inside the valence band).", "Counting from the valence-band top, the study from r²SCAN+rVV10's energies, in HSE06's gap of 1.24 eV on r²SCAN's structure, has (0/−1) not settled.", "At a charge of −1, it has 4 Sn at 2.54 to 2.99 Å, where S had 3 Sn at 2.55 to 2.60 Å. At a charge of 0, with one unpaired electron, it has 4 Sn at 2.54 to 2.94 Å, where S had 3 Sn at 2.55 to 2.60 Å.", "At a charge of +1 it can rearrange, but the best such structure that was found misses being stable by 0.05 eV where it comes nearest: it has 1 S at 2.09 Å and 2 Sn at 2.57 Å, where S had 3 Sn at 2.55 to 2.60 Å (of which 1 Sn is now 2.81 Å away), and lies 0.4 Å off the site, and one S atom has moved 1.3 Å towards the defect's site.", "The defect's own relaxation in HSE06 gained 0.07 eV at +3, 0.04 eV at +2, 0.04 eV at +1, 0.03 eV at 0 and 0.03 eV at −1. At a charge of 0 a carrier has a wide orbital, which in so small a cell gains up to 0.09 eV too much by exchange with itself, so it may be bound that much less. At a charge of 0 the hybrid started from a structure that may spread the hole too far in so polar a crystal, so its level may be deeper.", "At a charge of +3 at least one starting structure didn't settle, or rearranged the whole cell, and is left out.", "The levels on the other sites are only for information, and are from r²SCAN+rVV10's energies in the first supercell, counted from HSE06's valence-band top. On S2 it costs 0.28 eV more in mid-gap, and has (+1/−1) unsettled at 0.27 eV. On S3 it costs 0.54 eV more in mid-gap, and has (+1/−1) unsettled at 0.22 eV. So a lower state on another site may have been missed.", "The remaining notes are on the crystal's structure and ground state.", "At its size, the gap in r²SCAN+rVV10 is typically 20 to 40% too narrow, by our tests, and can be under half the real one."]}, "run_times": {"this_property": ["Our DFT code, r²SCAN single point, 2 runs (20 atoms): 13 s (20 k-points) and 23 s (84 k-points) on 4 vCPUs (AMD EPYC).", "Our DFT code, r²SCAN single point with band energies, 3 runs (20 atoms, 48 k-points): from 8 s (bands at 18 k-points) to 13 s (bands at 75 k-points) on 16 vCPUs (AMD EPYC), summing to 31 s.", "Our DFT code, r²SCAN single point with band energies, 2 runs (20 atoms): 23 s (48 k-points, bands at 5 k-points) and 55 s (42 k-points, bands at 4 k-points) on 4 vCPUs (AMD EPYC).", "Our DFT code, HSE06 single point with band energies (20 atoms, 32 k-points, bands at 6 k-points): 1.7 min on 32 vCPUs (AMD EPYC).", "Our DFT code, r²SCAN DFPT Γ-point phonons, permittivity and Born charges with their ground state (20 atoms, 48 k-points, further k-points of its own for the field's response): 94 s on 16 vCPUs (AMD EPYC).", "pydefect, finite-size charge corrections, 74 runs: 2 to 4 s each on 4 vCPUs, summing to 2.6 min.", "Its runs, timed or not, include those on the perfect crystal, and the semilocal search for the defect's structures."]}}